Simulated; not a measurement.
{"formula": "C15H14O4S", "space_group": "P-1", "property": "band gap", "method": {"name": "HSE06, without phonons or spin–orbit coupling, but for the values that name the coupling", "program": "dft", "known_error": ""}, "notes": ["Coordinates of k are in the reciprocal axes of the conventional cell."], "structure": {"cell": {"a": 6.921, "b": 9.268, "c": 10.651, "alpha": 101.25, "beta": 105.91, "gamma": 93.4}, "sites": [["C", "2i", 0.0466, 0.1767, 0.3966], ["C", "2i", 0.0478, 0.0827, 0.6952], ["C", "2i", 0.1026, 0.0367, 0.3593], ["C", "2i", 0.1552, 0.8001, 0.6201], ["C", "2i", 0.2223, 0.442, 0.3533], ["C", "2i", 0.2501, 0.0615, 0.7128], ["C", "2i", 0.2393, 0.9205, -0.0094], ["C", "2i", 0.2554, 0.4632, 0.8989], ["C", "2i", 0.2548, 0.6164, 0.9271], ["C", "2i", 0.2597, 0.3834, 0.9961], ["C", "2i", 0.2586, 0.6904, 0.0554], ["C", "2i", 0.2648, 0.4576, 0.125], ["C", "2i", 0.2639, 0.3678, 0.2251], ["C", "2i", 0.2658, 0.6108, 0.1547], ["C", "2i", 0.3041, 0.9206, 0.676], ["H", "2i", 0.0066, 0.1927, 0.7239], ["H", "2i", 0.0729, 0.4811, 0.3341], ["H", "2i", 0.0971, 0.8841, 0.9105], ["H", "2i", 0.1951, 0.6899, 0.5897], ["H", "2i", 0.2605, 0.0222, 0.3737], ["H", "2i", 0.2533, 0.4082, 0.7989], ["H", "2i", 0.2434, 0.0353, 0.0399], ["H", "2i", 0.2532, 0.6766, 0.8494], ["H", "2i", 0.258, 0.2642, 0.9747], ["H", "2i", 0.273, 0.6716, 0.2541], ["H", "2i", 0.3335, 0.539, 0.4073], ["H", "2i", 0.3672, 0.1552, 0.7548], ["H", "2i", 0.366, 0.9079, 0.9483], ["H", "2i", 0.4612, 0.9032, 0.6903], ["O", "2i", 0.1814, 0.4194, 0.5819], ["O", "2i", 0.2552, 0.8382, 0.0925], ["O", "2i", 0.2898, 0.2372, 0.2048], ["O", "2i", 0.4324, 0.2753, 0.502], ["S", "2i", 0.2362, 0.3287, 0.4725]], "relaxed_in": "r²SCAN+rVV10", "starting_structure": "a measured one from the Crystallography Open Database"}, "values": {"band_gap_eV": 3.07, "gap_type": "indirect", "valence_top_at": "zone-boundary point k = (0, 0.5, −0.5)", "conduction_bottom_at": "zone-boundary point k = (0.5, 0, −0.5)", "least_direct_gap_eV": 3.14, "least_direct_gap_at": "zone-boundary point k = (0, 0.5, −0.5)", "band_gap_with_spin_orbit_eV": 3.08}, "ground_state": {"method": "r²SCAN+rVV10", "program": "dft", "energy_above_hull_meV_per_atom": 228, "band_gap_eV": 2.28, "magnetic_order": "none"}, "notes_on_the_results": {"notes": ["The gap with spin–orbit coupling is HSE06's, plus the 0.01 eV that the coupling adds to the gap in r²SCAN on this structure.", "The remaining notes are on the crystal's structure and ground state.", "Its volume ends 8% smaller than in the measured structure from which it began. The calculation leaves out thermal and zero-point expansion."]}, "run_times": {"this_property": ["HSE06 single point with band energies (68 atoms, 16 k-points, bands at 4 k-points): 45 s on 32 vCPUs (Intel Xeon).", "r²SCAN single point, 2 runs (68 atoms): 13 s (16 k-points) and 38 s (60 k-points) on 16 vCPUs (Intel Xeon).", "r²SCAN single point with band energies, 2 runs (68 atoms, 16 k-points): 12 s (bands at 29 k-points) and 44 s (bands at 77 k-points) on 16 vCPUs.", "r²SCAN+SOC single point with band energies (68 atoms, 16 k-points, with a search for the band edges over many further k-points): 27 s on 16 vCPUs (AMD EPYC).", "Together these used 60 vCPU-minutes.", "Of these, the runs added for a study of the band edges with spin–orbit coupling (methods run: r²SCAN, r²SCAN+SOC) used 36 vCPU-minutes.", "A calculation may also rest on runs that weren't added for it."]}}